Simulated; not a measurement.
{"film": "amorphous In–Ga–Zn oxide (In:Ga:Zn = 2:1:3)", "defect": "one added H", "method": "Plane-wave PAW DFT in VASP 6.6.1, with the potentials In_d, Ga_d_GW, Zn, O and H, at 450 eV, in a periodic amorphous cell of about 72 metal atoms, made self-consistent at the one k-point (¼, ¼, ¼). Each run begins with a rough one in PBEsol, which in a charged cell gives a BRMIX warning, as it starts from neutral atoms. Every run is a single point at a structure that r²SCAN relaxed in our DFT code, in a cell that a learned potential had quenched. A defect's structure is a minimum from a search about one site. It needn't be the lowest there, nor its charge the stable one. The cell has one defect for about 100 O, and a uniform background cancels any charge. Its O are matched to the perfect film's by the least movement, which also names any vacant site, and a distance from the defect is from the nearest of that site and its H. r²SCAN and LAK are meta-GGAs, and HSE06 is a screened hybrid. A quadrupole coupling, as NMR sees it, is C_Q = eQV_zz/h, where V_zz is the largest principal value in size of the electric field gradient at the nucleus, with the atoms at rest and no spin. η is that tensor's asymmetry, from 0 to 1, and near 1 the sign of C_Q means little. Q is 2.85783 for ²H, −25.58 for ¹⁷O, 772 for ¹¹⁵In, 107 for ⁷¹Ga and 122 for ⁶⁷Zn, in mb (Pyykkö, Mol. Phys. 116, 1328, 2018), the last good to 8%. The cores are frozen, so their polarisation is left out. The atoms described are any H, any hydroxyl's O, the nearest metal to any H on metal and, where electrons are trapped, the nearby metal or pair of metals whose spheres gain most s electrons in r²SCAN. Beside an H, those must also match the metals that hold the electrons in our DFT code. If that leaves no O or no metal, the most changed one is added, which is that within 4 Å whose 1s level the defect moves most, up or down. In, Ga and Zn count as bonded to O within 2.65, 2.35 and 2.5 Å, and to H within 2.45, 2.2 and 2.25, and H to O within 1.3.", "film's_making": "The film is modelled by 7 cubic, periodic and stoichiometric cells of 162 atoms, with no surface and no hydrogen of their own. A learned potential cooled each from a melt, at 10 K/ps from 1,900 to 700 K, at no pressure. 3 more of this film's cells were dropped for beginning to crystallise. r²SCAN relaxed the cells to zero pressure, though a cube keeps a shear stress of about 1 GPa, and aged them: it put a vacancy (neutral, and +2) or a proton at each O, or a hydride beside each metal atom, relaxed, undid that and relaxed again, and kept any form that was over 0.04 eV lower with no O–O or metal–metal bond. A wider search can still find lower ones. A sputtered or ALD film isn't made so, and its structure may differ.", "known_errors": "Against PySCF's r²SCAN with all electrons in 11 small molecules, the gradients at In, Ga and Zn were on average 10 to 12% too small with the usual potentials, and 2 to 4% with semicore ones, which free the next s and p shells. With either they were about 4% too small at O, and 3% too large at H. In four cells of amorphous InGaZnO₄, semicore potentials raised In's by 10%, Ga's by 9% and Zn's by 4%. No value here is corrected for that. In five defects' cells with the usual potentials, a cutoff of 600 eV or four k-points moved an element's in r²SCAN by under 1% on average. No larger cell was tried, and no second code has repeated a film.", "lab_check": "Against seven measured couplings of Zn, Ga and O in crystalline oxides and hydroxides, r²SCAN's median miss was 20%, which misses our bar of 15%, LAK's 20% and HSE06's 18%. r²SCAN's were 20 to 26% too small at three Ga, 43% at the one Zn, and up to 17% too large at three O. With semicore potentials, which we tried afterwards, its median miss was 18%. We found none at In or H, or in a film.", "series": "Quadrupole couplings: added H atoms in amorphous In–Ga–Zn oxide (In:Ga:Zn = 2:1:3)", "cell": {"name": "cell 7, site 80", "atoms_with_no_defect": "In24 Ga12 Zn36 O90", "side_Å": 12.76, "film's_density_g/cm³": 6.06}, "charge": "+1", "hydrogen_is": "a hydroxyl", "atoms_within_4_Å_of_the_defect_or_described_below,_by_their_numbers_in_this_cell,_xyz_in_Å": "H 162: 0.00 0.00 0.00; O 143: 0.33 -0.54 0.76; O 80: 0.07 0.91 -1.59; Zn 64: 2.19 -0.61 0.05; Zn 50: -0.50 2.37 -0.50; Zn 46: -0.41 -2.44 0.14; Zn 52: -1.26 -0.57 2.22; O 157: -0.45 -1.99 -1.75; Ga 33: -0.48 -0.40 -2.70; O 151: -2.07 -2.03 1.05; O 122: 1.10 2.85 0.65; O 152: 2.71 0.24 -1.61; O 153: -2.83 0.42 1.45; O 95: -0.74 1.35 2.91; In 17: 1.26 1.82 2.55; Zn 65: 1.70 1.88 -2.35; Ga 35: -3.33 -0.98 -0.10; O 73: -2.13 2.98 0.16; O 126: 3.12 -1.08 1.64; Zn 37: -2.23 2.32 1.94; O 86: 2.78 -2.45 -0.72; In 16: 2.46 -1.71 -2.64", "nuclei": [{"nucleus": "²H of atom 162", "is": "a hydroxyl's H", "neighbours_(and_how_many_O_each_metal_has)": "nearest O at 0.987 and 1.83 Å; its O has Zn at 1.99 Å (4 O), Zn at 2.13 Å (4 O), Zn at 2.16 Å (5 O)", "C_Q_MHz": {"r²SCAN": 0.232, "LAK": 0.23, "HSE06": 0.233}, "η": {"r²SCAN": 0.01, "LAK": 0.01, "HSE06": 0.01}}, {"nucleus": "¹⁷O of atom 143", "is": "a hydroxyl's O", "neighbours_(and_how_many_O_each_metal_has)": "Zn at 1.99 Å (4 O), Zn at 2.13 Å (4 O), Zn at 2.16 Å (5 O); H at 0.987 Å", "from_the_defect_Å": 0.99, "in_the_perfect_film": "Zn at 1.94 Å (4 O), Zn at 2.00 Å (5 O), Zn at 2.04 Å (4 O), Zn at 2.17 Å (5 O)", "moved_from_there_Å": 0.57, "in_the_perfect_film_in_r²SCAN": {"C_Q_MHz": 3.46, "η": 0.44}, "C_Q_MHz": {"r²SCAN": -4.57, "LAK": -4.92, "HSE06": -4.62}, "η": {"r²SCAN": 0.58, "LAK": 0.49, "HSE06": 0.58}}, {"nucleus": "⁶⁷Zn of atom 52", "is": "the most changed metal within 4 Å", "neighbours": "O at 2.01, 2.01, 2.04, 2.11 and 2.16 Å; nearest metal Zn at 2.92 Å", "from_the_defect_Å": 2.62, "in_the_perfect_film": "O at 2.00, 2.00, 2.05, 2.09 and 2.14 Å; nearest metal Zn at 2.81 Å", "moved_from_there_Å": 0.07, "in_the_perfect_film_in_r²SCAN": {"C_Q_MHz": 7.7, "η": 0.41}, "C_Q_MHz": {"r²SCAN": 13.7, "LAK": 14.1, "HSE06": 13.9}, "η": {"r²SCAN": 0.74, "LAK": 0.73, "HSE06": 0.75}}], "other_atoms_within_4_Å": {"columns": "the atom (and its neighbours), its distance from the defect in Å, C_Q in MHz in the perfect film in r²SCAN, the same here in r²SCAN, LAK and HSE06, and η here in r²SCAN", "rows": ["O 80 (GaZn2) 1.83 5.20 4.65 4.43 4.76 0.85", "Zn 64 (4 O) 2.27 30.5 25.7 26.1 26.2 0.91", "Zn 50 (4 O) 2.47 -26.9 -25.1 -25.3 -26.6 0.70", "Zn 46 (4 O) 2.48 -12.5 26.6 27.2 27.1 0.50", "O 157 (InGaZn) 2.69 4.12 3.92 3.62 4.13 0.19", "Ga 33 (4 O) 2.77 18.6 16.6 16.7 17.5 0.63", "O 151 (GaZn3) 3.08 3.28 2.69 2.63 2.74 0.46", "O 122 (In3Zn) 3.13 3.50 3.71 3.42 3.96 0.63", "O 152 (InZn3) 3.16 -2.07 -1.70 -1.72 -1.66 0.50", "O 153 (Ga2Zn2) 3.20 -2.73 -2.83 -2.84 -2.84 0.95", "O 95 (In2Zn2) 3.29 2.92 -2.57 -2.48 -2.72 0.85", "In 17 (5 O) 3.37 251 229 228 244 0.74", "Zn 65 (5 O, was 4 O) 3.46 -17.2 -11.1 -11.4 -11.4 0.91", "Ga 35 (5 O) 3.47 19.6 18.9 19.1 19.7 0.54", "O 73 (InZn2) 3.66 5.56 5.40 5.05 5.61 0.48", "O 126 (Zn4) 3.69 -1.61 -1.53 -1.48 -1.56 0.70", "Zn 37 (4 O) 3.75 -18.7 -18.3 -18.5 -19.2 0.61", "O 86 (In2Zn2) 3.77 3.37 3.58 3.28 3.82 0.14", "In 16 (5 O) 3.99 -201 206 203 216 0.88"]}, "run_times": ["r²SCAN ground state, with core levels and field gradients, in VASP, 2 runs (162 to 163 atoms): 465 to 706 s each on 16 vCPUs (AMD EPYC, Intel Xeon).", "LAK ground state, with core levels and field gradients, in VASP (163 atoms): 718 s on 16 vCPUs (AMD EPYC).", "HSE06 ground state, with core levels and field gradients, in VASP (163 atoms): 4,119 s on 16 vCPUs (AMD EPYC)."]}